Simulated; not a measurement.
{"material": "Pnma NiGe(101) on I4/mmm MoSi₂(110)", "family": "joints between two conductors", "design": {"substrate": "MoSi2", "film": "NiGe", "fit": 1}, "method": "One abrupt interface between two stoichiometric slabs in vacuum, at 0 K, with the film strained to the substrate. Indices are on the axes of each space group's standard setting. Each crystal was relaxed beforehand in r²SCAN+rVV10 in VASP. The learned potential PET-MAD ranked its faces and endings, and with D3 chose the arrangement, and but for magnetic metals and some other magnets set the film's thinning and inner displacements and each slab's far face, which DFT holds as they are. r²SCAN+rVV10 in our DFT code (PAW, 480 eV, dipole correction) relaxed up to 6 Å on each side of the interface, and the same atoms of each slab alone, for up to three pairs of endings. The values are those of the pair with the highest work of separation less the cost of its two cuts, which is the potential's less what the bare slabs gain in DFT.", "check_against_measurements": {"summary": "The works were compared with published values for 30 pairs. The 6 pairs of solid elements, whose values rest on estimated surface energies, were 0.27 J/m² off (root mean square), but the 24 of a metal on a carbide, nitride or boride, mostly measured as liquid drops and then raised by 28% (the median by which the solid metals' calculated surface energies exceed their liquids' measured surface tensions), were 1.3 J/m² too high on average, and their differences hardly beat predicting none (1.15 against 1.26 J/m²). The work functions of 41 faces, nearly all of elements, were 0.31 eV off, and 0.11 eV too low on average. Works between other compounds, and the distance, are unchecked. About a fifth of the library was added after this comparison: most of its magnets, ordered alloys and semimetals, every crystal of over 24 atoms, and those with Pr, Nd or a noble gas.", "properties": {"work of separation": {"bar": "missed, with an error in a change of 1.18 J/m², against a bar of 0.45 and 1.44 for predicting no change", "least_change_taken_as_resolved": "1.45 J/m²"}, "contact potential": {"bar": "missed, with an error in a change of 0.41 eV, against a bar of 0.30 and 0.82 for predicting no change", "least_change_taken_as_resolved": "0.45 eV"}}}, "warnings": ["Nothing tests how far the two crystals would react in time, or whether this interface could be grown. Other faces, endings or oxygen contents can give very different values."], "substrate": {"formula": "MoSi2", "space_group": "I4/mmm", "lattice_lengths_A": [3.198, 3.198, 7.817], "face": "(110)", "cells_in_the_ending": 1, "outer_planes_before_relaxing": "MoSi₂, MoSi₂ at 2.3 Å", "on_the_relaxed_bare_face": "each element's outermost atom lies at a depth of 0.0 Å for Si and 0.1 Å for Mo", "bare_work_function_eV": 4.18}, "film": {"formula": "NiGe", "space_group": "Pnma", "lattice_lengths_A": [5.315, 3.426, 5.777], "face": "(101)", "cells_in_the_ending": 1, "outer_planes_before_relaxing": "Ni₂Ge, Ge at 0.8 Å, Ge at 1.6 Å, Ni₂Ge at 2.4 Å", "on_the_relaxed_bare_face": "each element's outermost atom lies at a depth of 0.0 Å for Ge and 0.1 Å for Ni", "note": "The lattice lengths are the unstrained crystal's, and the bare levels the strained film's.", "bare_work_function_eV": 4.73}, "fit": "4 cells of NiGe(101) on 6 of MoSi₂(110), with [10-1] along [001], in 106.1 Å² and 204 atoms; the film is strained by −0.4% and −1.0% in the plane and +0.7% along its normal", "values": {"work_of_separation_J_per_m2": 3.59, "shortest_distance_across_A": 2.17, "contact_potential_eV": 0.55}, "standard_errors": {}, "definitions": {"work_of_separation_J_per_m2": "The energy to part the interface into two relaxed slabs, with the film still strained.", "shortest_distance_across_A": "The shortest distance between an atom of the substrate and one of the film.", "contact_potential_eV": "The film's work function less the substrate's, on the bare faces that join."}, "search": ["the learned potential PET-MAD, with D3's dispersion, relaxed 32 placings of 2 pairs of endings, and has a work of separation of 3.74 J/m² for this one", "MoSi₂ ends, before relaxing and in one cell of its face, in MoSi₂, MoSi₂ at 2.3 Å", "NiGe ends, before relaxing and in one cell of its face, in Ni₂Ge, Ge at 0.8 Å, Ge at 1.6 Å, Ni₂Ge at 2.4 Å"], "other_endings": ["in the same DFT with NiGe ending in Ge, Ni₂Ge at 0.8 Å, Ni₂Ge at 2.3 Å, which ranks 0.24 J/m² behind: contact potential +0.80 eV and work of separation 3.21 J/m², with a bare work function of 4.98 eV for NiGe and Ni–Si nearest across (its joined cell's furthest atom, of Ni, moved 1.62 Å; less sure, for a rearranged joined cell)"], "bonding": "shortest distance across 2.17 Å (Ni–Si, the film's atom first); contacts within 1.17 times their covalent radii and 0.7 Å of both atoms' shortest: Ni–Si 15.1 per nm² at 2.17–2.52 Å, Ge–Mo 7.5 per nm² at 2.46–3.20 Å, Ge–Si 2.8 per nm² at 2.55–2.64 Å, Ni–Mo 7.5 per nm² at 2.76–2.95 Å", "structure": {"cell_A": [[-6.767, 3.915, 0.0], [-6.794, -11.744, 0.0], [0.0, 0.0, 38.4]], "symbols": "Mo Si Si Mo Si Si Mo Si Si Mo Si Si Mo Si Si Mo Si Si Mo Si Si Mo Si Si Mo Si Si Mo Si Si Mo Si Si Mo Si Si Mo Si Si Mo Si Si Mo Si Si Mo Si Si Mo Si Si Mo Si Si Mo Si Si Mo Si Si Mo Si Si Mo Si Si Mo Si Si Mo Si Si Mo Si Si Mo Si Si Mo Si Si Mo Si Si Mo Si Si Mo Si Si Mo Si Si Mo Si Si Mo Si Si Mo Si Si Mo Si Si Mo Si Si Ni Ni Ge Ge Ge Ge Ni Ni Ni Ni Ge Ge Ge Ge Ni Ni Ni Ni Ge Ge Ge Ge Ni Ni Ni Ni Ge Ge Ge Ge Ni Ni Ni Ni Ge Ge Ge Ge Ni Ni Ni Ni Ge Ge Ge Ge Ni Ni Ni Ni Ge Ge Ge Ge Ni Ni Ni Ni Ge Ge Ge Ge Ni Ni Ni Ni Ge Ge Ge Ge Ni Ni Ni Ni Ge Ge Ge Ge Ni Ni Ni Ni Ge Ge Ge Ge Ni Ni Ni Ni Ge Ge Ge Ge Ni Ni", "substrate_atoms": 108, "positions_from_the_learned_potential_A": [[-7.91, -5.87, 7.56], [-10.18, -4.55, 7.48], [-5.64, -7.18, 7.47], [-9.04, -7.83, 9.74], [-6.79, -6.52, 9.7], [-9.03, -5.22, 9.7], [-7.91, -5.87, 11.97], [-10.18, -4.56, 11.97], [-5.65, -7.18, 11.97], [-9.04, -7.83, 14.22], [-6.8, -6.52, 14.2], [-9.02, -5.23, 14.21], [-7.91, -5.88, 16.45], [-10.19, -4.56, 16.44], [-5.65, -7.19, 16.46], [-9.04, -7.85, 18.7], [-6.75, -6.46, 18.7], [-9.06, -5.23, 18.61], [-10.16, -1.95, 7.56], [-5.67, -4.55, 7.48], [-7.89, -3.26, 7.47], [-11.29, -3.91, 9.74], [-9.04, -2.6, 9.7], [-4.51, -5.22, 9.7], [-3.4, -5.87, 11.97], [-5.66, -4.56, 11.97], [-7.9, -3.27, 11.97], [-4.53, -7.83, 14.22], [-9.05, -2.6, 14.2], [-4.51, -5.23, 14.21], [-3.4, -5.87, 16.46], [-5.67, -4.55, 16.45], [-7.91, -3.25, 16.45], [-11.29, -3.95, 18.65], [-9.05, -2.58, 18.75], [-4.58, -5.32, 18.64], [-5.64, -1.95, 7.56], [-7.92, -0.64, 7.48], [-3.37, -3.26, 7.47], [-6.78, -3.91, 9.74], [-4.53, -2.6, 9.7], [-6.76, -1.31, 9.7], [-5.65, -1.96, 11.97], [-7.91, -0.65, 11.97], [-3.38, -3.27, 11.97], [-6.78, -3.91, 14.22], [-4.53, -2.6, 14.21], [-6.76, -1.31, 14.22], [-5.65, -1.96, 16.47], [-7.95, -0.62, 16.48], [-3.39, -3.27, 16.5], [-6.82, -3.9, 18.63], [-4.54, -2.63, 18.74], [-6.76, -1.23, 18.62], [-7.89, 1.96, 7.56], [-3.4, -0.64, 7.48], [-5.62, 0.65, 7.47], [-9.03, 0.0, 9.74], [-6.78, 1.31, 9.7], [-2.25, -1.31, 9.7], [-7.9, 1.96, 11.97], [-3.4, -0.65, 11.97], [-5.63, 0.65, 11.97], [-2.27, -3.91, 14.22], [-6.79, 1.31, 14.21], [-2.25, -1.32, 14.21], [-1.14, -1.96, 16.47], [-3.39, -0.65, 16.47], [-5.63, 0.64, 16.46], [-2.27, -3.89, 18.74], [-6.8, 1.3, 18.66], [-2.21, -1.24, 18.76], [-10.17, -9.78, 7.56], [-12.45, -8.47, 7.48], [-7.9, -11.09, 7.47], [-4.51, 0.0, 9.74], [-9.06, -10.43, 9.7], [-11.29, -9.14, 9.7], [-10.18, -9.79, 11.97], [-5.65, 3.27, 11.97], [-7.91, -11.1, 11.97], [-4.52, -0.0, 14.22], [-2.27, 1.31, 14.2], [-11.29, -9.14, 14.2], [-10.17, -9.78, 16.45], [-12.45, -8.47, 16.44], [-7.88, -11.11, 16.44], [-4.51, 0.04, 18.65], [-2.25, 1.2, 18.58], [-11.33, -9.09, 18.62], [-12.42, -5.87, 7.56], [-7.93, -8.47, 7.48], [-10.15, -7.18, 7.47], [-13.56, -7.83, 9.74], [-11.31, -6.52, 9.7], [-6.78, -9.14, 9.7], [-12.43, -5.87, 11.97], [-7.93, -8.48, 11.97], [-10.16, -7.18, 11.97], [-6.77, 3.91, 14.21], [-11.31, -6.52, 14.21], [-6.77, -9.14, 14.21], [-12.43, -5.88, 16.46], [-7.92, -8.48, 16.48], [-10.14, -7.19, 16.47], [-13.51, -7.85, 18.68], [-11.27, -6.48, 18.66], [-6.77, -9.16, 18.74], [-9.76, -3.91, 30.78], [-5.52, -4.41, 30.74], [-7.78, -5.06, 30.93], [-4.98, -6.68, 30.28], [-9.12, -2.32, 29.28], [-6.37, -3.91, 28.65], [-8.62, -4.57, 28.48], [-4.36, -5.08, 28.47], [-6.69, -5.69, 27.01], [-9.17, -2.29, 26.95], [-4.69, -6.85, 26.89], [-8.69, -4.53, 26.18], [-6.05, -4.12, 25.43], [-10.06, -1.81, 24.66], [-5.56, -6.33, 24.53], [-8.06, -2.93, 24.58], [-10.44, -3.57, 23.0], [-6.06, -4.12, 23.15], [-8.42, -4.67, 22.98], [-5.62, -6.28, 22.12], [-9.89, -1.85, 21.39], [-6.85, -3.71, 21.09], [-9.14, -4.04, 20.6], [-4.67, -4.18, 20.51], [-11.46, -6.85, 30.78], [-7.22, -7.34, 30.74], [-9.48, -7.99, 30.93], [-6.68, -9.61, 30.28], [-10.82, -5.26, 29.28], [-8.07, -6.85, 28.65], [-10.32, -7.51, 28.48], [-6.05, -8.02, 28.47], [-8.38, -8.63, 27.01], [-10.87, -5.23, 26.95], [-6.39, -9.78, 26.89], [-10.39, -7.47, 26.18], [-7.73, -7.03, 25.36], [-11.74, -4.71, 24.68], [-7.25, -9.29, 24.65], [-9.77, -5.9, 24.54], [-12.01, -6.42, 22.99], [-7.8, -6.94, 23.04], [-10.08, -7.7, 22.93], [-7.25, -9.14, 22.41], [-11.37, -4.96, 21.13], [-8.81, -6.51, 20.89], [-11.1, -7.53, 20.64], [-6.76, -7.73, 20.58], [-6.37, 1.96, 30.78], [-8.92, -10.28, 30.74], [-4.38, 0.81, 30.93], [-1.58, -0.81, 30.28], [-12.52, -8.19, 29.28], [-9.77, -9.78, 28.65], [-5.23, 1.3, 28.48], [-7.75, -10.95, 28.47], [-3.29, 0.18, 27.01], [-12.57, -8.16, 26.95], [-1.29, -0.97, 26.89], [-5.29, 1.34, 26.18], [-9.44, -9.99, 25.37], [-13.44, -7.68, 24.61], [-2.16, -0.45, 24.53], [-11.44, -8.8, 24.55], [-7.07, 2.25, 22.94], [-9.47, -10.02, 23.04], [-5.02, 1.21, 22.95], [-2.24, -0.46, 22.14], [-13.29, -7.77, 21.36], [-10.21, -9.69, 20.81], [-5.73, 1.83, 20.61], [-7.99, -10.06, 20.47], [-8.06, -0.97, 30.78], [-3.82, -1.47, 30.74], [-6.08, -2.12, 30.93], [-3.28, -3.74, 30.28], [-7.43, 0.62, 29.28], [-4.68, -0.98, 28.65], [-6.92, -1.63, 28.48], [-2.66, -2.14, 28.47], [-4.99, -2.76, 27.01], [-7.47, 0.64, 26.95], [-2.99, -3.91, 26.89], [-6.99, -1.6, 26.18], [-4.33, -1.15, 25.37], [-8.35, 1.18, 24.71], [-3.87, -3.42, 24.68], [-6.37, -0.0, 24.55], [-8.65, -0.57, 23.1], [-4.42, -1.07, 23.06], [-6.69, -1.8, 22.97], [-3.84, -3.27, 22.43], [-8.03, 0.83, 21.13], [-5.44, -0.63, 20.91], [-7.72, -1.6, 20.64], [-3.38, -1.86, 20.59]], "relaxed_positions_A": [[-7.91, -5.87, 7.56], [-10.18, -4.55, 7.48], [-5.64, -7.18, 7.47], [-9.04, -7.83, 9.74], [-6.79, -6.52, 9.7], [-9.03, -5.22, 9.7], [-7.91, -5.87, 11.97], [-10.18, -4.56, 11.97], [-5.65, -7.18, 11.97], [-9.04, -7.83, 14.22], [-6.8, -6.52, 14.22], [-9.03, -5.23, 14.22], [-7.91, -5.88, 16.48], [-10.18, -4.56, 16.47], [-5.66, -7.19, 16.49], [-9.03, -7.85, 18.73], [-6.74, -6.44, 18.77], [-9.06, -5.23, 18.66], [-10.16, -1.95, 7.56], [-5.67, -4.55, 7.48], [-7.89, -3.26, 7.47], [-11.29, -3.91, 9.74], [-9.04, -2.6, 9.7], [-4.51, -5.22, 9.7], [-3.4, -5.87, 11.97], [-5.66, -4.56, 11.97], [-7.9, -3.27, 11.97], [-4.53, -7.83, 14.22], [-9.05, -2.6, 14.22], [-4.51, -5.22, 14.23], [-3.4, -5.86, 16.48], [-5.66, -4.55, 16.49], [-7.91, -3.25, 16.49], [-11.29, -3.95, 18.66], [-9.07, -2.58, 18.79], [-4.57, -5.35, 18.69], [-5.64, -1.95, 7.56], [-7.92, -0.64, 7.48], [-3.37, -3.26, 7.47], [-6.78, -3.91, 9.74], [-4.53, -2.6, 9.7], [-6.76, -1.31, 9.7], [-5.65, -1.96, 11.97], [-7.91, -0.65, 11.97], [-3.38, -3.27, 11.97], [-6.78, -3.91, 14.22], [-4.53, -2.6, 14.23], [-6.76, -1.31, 14.23], [-5.65, -1.95, 16.48], [-7.94, -0.63, 16.5], [-3.39, -3.27, 16.53], [-6.81, -3.9, 18.67], [-4.54, -2.61, 18.74], [-6.77, -1.22, 18.66], [-7.89, 1.96, 7.56], [-3.4, -0.64, 7.48], [-5.62, 0.65, 7.47], [-9.03, 0.0, 9.74], [-6.78, 1.31, 9.7], [-2.25, -1.31, 9.7], [-7.9, 1.96, 11.97], [-3.4, -0.65, 11.97], [-5.63, 0.65, 11.97], [-2.26, -3.91, 14.23], [-6.79, 1.31, 14.23], [-2.25, -1.31, 14.22], [-1.13, -1.96, 16.48], [-3.39, -0.66, 16.49], [-5.63, 0.65, 16.48], [-2.27, -3.88, 18.76], [-6.81, 1.3, 18.72], [-2.2, -1.24, 18.81], [-10.17, -9.78, 7.56], [-12.45, -8.47, 7.48], [-7.9, -11.09, 7.47], [-4.51, 0.0, 9.74], [-9.06, -10.43, 9.7], [-11.29, -9.14, 9.7], [-10.18, -9.79, 11.97], [-5.65, 3.27, 11.97], [-7.91, -11.1, 11.97], [-4.51, 0.0, 14.23], [-2.27, 1.31, 14.22], [-11.29, -9.14, 14.21], [-10.17, -9.78, 16.48], [-12.44, -8.47, 16.47], [-7.89, -11.1, 16.48], [-4.52, 0.03, 18.66], [-2.28, 1.18, 18.64], [-11.33, -9.1, 18.68], [-12.42, -5.87, 7.56], [-7.93, -8.47, 7.48], [-10.15, -7.18, 7.47], [-13.56, -7.83, 9.74], [-11.31, -6.52, 9.7], [-6.78, -9.14, 9.7], [-12.43, -5.87, 11.97], [-7.93, -8.48, 11.97], [-10.16, -7.18, 11.97], [-6.77, 3.91, 14.22], [-11.31, -6.52, 14.23], [-6.78, -9.14, 14.22], [-12.42, -5.88, 16.47], [-7.92, -8.48, 16.51], [-10.15, -7.19, 16.5], [-13.52, -7.85, 18.71], [-11.27, -6.47, 18.71], [-6.75, -9.14, 18.74], [-9.77, -3.92, 30.84], [-5.53, -4.42, 30.79], [-7.79, -5.07, 30.98], [-4.99, -6.69, 30.34], [-9.13, -2.33, 29.34], [-6.38, -3.93, 28.7], [-8.63, -4.58, 28.54], [-4.37, -5.09, 28.52], [-6.7, -5.71, 27.07], [-9.18, -2.3, 27.01], [-4.7, -6.86, 26.95], [-8.7, -4.54, 26.24], [-6.07, -4.12, 25.49], [-10.08, -1.81, 24.72], [-5.58, -6.34, 24.59], [-8.09, -2.94, 24.62], [-10.46, -3.59, 23.08], [-6.08, -4.13, 23.22], [-8.43, -4.68, 23.02], [-5.63, -6.31, 22.2], [-9.92, -1.85, 21.42], [-6.83, -3.75, 21.12], [-9.14, -4.06, 20.65], [-4.63, -4.12, 20.48], [-11.47, -6.86, 30.84], [-7.23, -7.36, 30.79], [-9.49, -8.01, 30.98], [-6.69, -9.63, 30.34], [-10.83, -5.27, 29.34], [-8.08, -6.86, 28.7], [-10.33, -7.52, 28.54], [-6.06, -8.03, 28.52], [-8.39, -8.64, 27.07], [-10.88, -5.24, 27.01], [-6.4, -9.79, 26.95], [-10.4, -7.48, 26.24], [-7.76, -7.04, 25.43], [-11.76, -4.72, 24.75], [-7.27, -9.3, 24.69], [-9.78, -5.91, 24.57], [-12.02, -6.44, 23.05], [-7.82, -6.97, 23.11], [-10.09, -7.73, 22.99], [-7.25, -9.17, 22.44], [-11.36, -4.94, 21.17], [-8.84, -6.53, 20.94], [-11.12, -7.56, 20.67], [-6.76, -7.72, 20.62], [-6.38, 1.95, 30.84], [-8.93, -10.29, 30.79], [-4.39, 0.8, 30.98], [-1.59, -0.82, 30.34], [-12.53, -8.2, 29.34], [-9.78, -9.8, 28.7], [-5.24, 1.29, 28.54], [-7.76, -10.96, 28.52], [-3.3, 0.17, 27.07], [-12.58, -8.18, 27.01], [-1.3, -0.99, 26.95], [-5.3, 1.33, 26.24], [-9.45, -10.0, 25.44], [-13.45, -7.68, 24.66], [-2.18, -0.47, 24.58], [-11.46, -8.82, 24.6], [-7.07, 2.25, 23.0], [-9.47, -10.04, 23.11], [-5.01, 1.19, 23.0], [-2.27, -0.5, 22.21], [-13.32, -7.77, 21.39], [-10.18, -9.7, 20.87], [-5.72, 1.83, 20.65], [-7.97, -9.99, 20.45], [-8.08, -0.99, 30.84], [-3.83, -1.48, 30.79], [-6.09, -2.13, 30.98], [-3.29, -3.75, 30.34], [-7.44, 0.6, 29.34], [-4.69, -0.99, 28.7], [-6.93, -1.65, 28.54], [-2.67, -2.16, 28.52], [-5.0, -2.77, 27.07], [-7.48, 0.63, 27.01], [-3.0, -3.92, 26.95], [-7.0, -1.61, 26.24], [-4.36, -1.16, 25.44], [-8.37, 1.17, 24.76], [-3.89, -3.41, 24.71], [-6.39, -0.01, 24.58], [-8.67, -0.58, 23.17], [-4.45, -1.1, 23.13], [-6.73, -1.82, 23.01], [-3.86, -3.3, 22.46], [-8.03, 0.79, 21.17], [-5.44, -0.62, 20.94], [-7.72, -1.64, 20.65], [-3.4, -1.87, 20.63]], "largest_force_eV_per_A": 0.021}, "run_times": ["structure search with the learned potential PET-MAD and D3 (204 atoms): 436 s on 16 vCPUs (AMD EPYC).", "r²SCAN+rVV10 relaxation of a slab in our DFT code, 5 runs (96 to 204 atoms): 183 to 823 s each on 16 vCPUs (AMD EPYC, Intel Xeon).", "r²SCAN+rVV10 single point of a slab in our DFT code, 2 runs (204 atoms): 396 to 409 s each on 60 vCPUs (AMD EPYC, Intel Xeon).", "r²SCAN+rVV10 single point of a slab in our DFT code, 3 runs (96 to 108 atoms): 84 to 232 s each on 16 vCPUs (AMD EPYC)."]}